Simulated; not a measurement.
{"formula": "KAuZrTe2Se", "space_group": "P2_1/m", "property": "Mössbauer parameters", "of": {"nucleus": "197Au"}, "method": {"name": "r²SCAN+rVV10", "program": "dft", "known_error": "Those of linear gold(I) were 11 to 38% too small, and those of square-planar gold(III) up to 1.9 mm/s off, most of all where the measured one is near zero."}, "notes": ["Spin–orbit coupling is left out, which can move the gradients at and beside Au and Te. In our tests it moved some heavy elements' by next to nothing, and Bi's in Bi₂Se₃ by over half.", "The remaining notes are on the crystal's structure and ground state.", "The ground state's two gaps alone don't show whether spin–orbit coupling has inverted the bands.", "Without spin–orbit coupling, a narrow gap in r²SCAN+rVV10 of a compound of Sb, Te, Hg or Tl can be too wide as well as too narrow."], "structure": {"cell": {"a": 8.508, "b": 4.088, "c": 10.648, "beta": 110.94}, "sites": [["K", "2e", 0.2226, 0.25, 0.271], ["Au", "2e", 0.0854, 0.25, 0.6002], ["Zr", "2e", 0.7009, 0.25, 0.1776], ["Te", "2e", 0.5686, 0.25, 0.8764], ["Te", "2e", 0.7172, 0.25, 0.4492], ["Se", "2e", 0.1025, 0.25, 0.8476]], "relaxed_in": "r²SCAN+rVV10", "starting_structure": "a calculated one from the Open Quantum Materials Database"}, "values": {"sites": {"Au": {"isomer_shift_mm_per_s": null, "quadrupole_splitting_mm_per_s": 0.47, "Vzz_1e21_V_per_m2": 4.39, "asymmetry": 0.02, "Vzz_axis": "at 67° to its shortest bond (to Se)"}}}, "ground_state": {"method": "r²SCAN+rVV10", "program": "dft", "energy_above_hull_meV_per_atom": 24, "magnetic_order": "none"}, "notes_on_the_results": {"notes": ["The parameters are for atoms at rest. Velocities are for the γ ray of 77.3 keV. The splitting has the sign of eQVzz, for the ground level's tabulated quadrupole moment Q of +547 mb (Stone, IAEA, INDC(NDS)-0833, 2021).", "At Au the isomer shift comes out as −0.71 mm/s.", "By Löwdin's projections in the DFT code, Au's d orbitals hold 9.72 electrons, and dxy + dx²−y² − (dxz + dyz)/2 − dz² is −0.02, with z along the axis of Vzz. These counts move charge from anions to cations, so they compare only between sites with like neighbours, and to about 0.03 electron. A positive imbalance makes Vzz more positive, but uneven p orbitals, which aren't counted, often outweigh it.", "The isomer shift is against a source in Pt, from the density at the nucleus by a straight line that is fitted to the measured shifts of 12 sites. It misses those by nearly a fifth of their range, so the shift isn't given as a value."]}, "run_times": {"this_property": ["r²SCAN+rVV10 single point with electric field gradients (12 atoms, 120 k-points): 35 s on 4 vCPUs (Intel Xeon).", "r²SCAN+rVV10 single point (12 atoms, 120 k-points): 8 s on 16 vCPUs (AMD EPYC).", "Together these used 4.5 vCPU-minutes."]}}